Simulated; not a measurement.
{"material": "amorphous Ge₀.₈Al₀.₂O₁.₉ on 4H-SiC", "family": "amorphous insulators on GaN and silicon carbide", "design": {"channel": "4H-SiC", "host": "Ge", "guest": "Al", "share": 0.2, "nitrogen": 0}, "what": "one periodic stack of amorphous Ge₀.₈Al₀.₂O₁.₉ and 4H-SiC(0001), with two interfaces", "formula": "Al8C120Ge32H24O88Si120", "method": "Quenched from the melt with the learned potential PET-MAD, and partly relaxed in r²SCAN with the channel's inner planes held. The barriers use this stack's line-up, HSE06 edges for the channel, and dielectric-dependent PBE0 edges for the vibrating glass. The channel is two mirrored halves, whose backs are capped with hydrogen and face each other across a gap.", "check_against_measurements": {"summary": "Barriers for holes were compared with 18 photoemission values from three groups, mostly of simple oxides on GaN. A change of insulator within one group's values was 0.63 eV off, against 1.03 eV for predicting no change, but among the metal oxides alone it was hardly better than predicting no change. Barriers for electrons failed the same check (1.6 eV off, no better than no change), and oxynitrides, the interface's own dipole and the other properties are unchecked.", "properties": {"barrier for holes": {"bar": "missed, with an error in a change of 0.63 eV, where 0.5 was allowed and predicting no change gives 1.03", "least_change_taken_as_resolved": "0.65 eV"}}, "failed": {"barrier for electrons": "an error in a change of 1.63 eV, against a bar of 0.50 and 1.60 for predicting no change"}}, "known_limit": "Against 12 measured cases on GaN and SiC, ten of this method's conduction edges were within about 0.8 eV, as often high as low. MgO's was about 3 eV too low, and that of an oxide of Al and Ti 1.5 eV too high. So a change in the barrier for electrons between insulators was no better than predicting none.", "caveats": ["By our own rule, a cell is partly crystallised if its cations' strongest Bragg peak is over half a perfect crystal's. Glassy ones have 0.15 to 0.4 of it, and some lie between.", "The hybrid's gaps of these glasses can miss those of real films by about 2 eV either way. Silica's is 9.9 eV against a measured 8.9 (Afanas'ev and Stesmans, 2000), and MgO's barriers on GaN are 2.3 eV for holes and 0.1 for electrons, against a measured 1.2 and 2.8 (Supardan and colleagues, 2019)."], "quench_ps": 13.8, "partly_crystallised": false, "strongest_bragg_peak_of_the_cations": 0.228, "barriers_ev": {"electrons": -0.381, "holes": 3.799}, "r2scan_gap_at_one_k_point_ev": 1.299, "largest_force_left_ev_angstrom": 0.042, "structure_from_learned_potential": {"lattice_angstrom": [[9.228, 5.328, 0.0], [-9.228, 5.328, 0.0], [0.0, 0.0, 47.685]], "sites_fractional": [["Si", 0.0003, 0.5069, 0.5758], ["Si", 0.1654, 0.8337, 0.5743], ["Si", 0.9994, 0.002, 0.5729], ["Si", 0.1662, 0.3396, 0.574], ["Si", 0.332, 0.6721, 0.5734], ["Si", 0.3297, 0.1639, 0.5753], ["Si", 0.4929, 0.5011, 0.5749], ["Si", 0.6684, 0.8364, 0.5732], ["Si", 0.504, 0.0043, 0.5752], ["Si", 0.6737, 0.3392, 0.5768], ["Si", 0.8271, 0.668, 0.5745], ["Si", 0.8348, 0.166, 0.5743], ["C", 0.1646, 0.6696, 0.5609], ["C", 0.3334, 0.0003, 0.5618], ["C", 0.1666, 0.1697, 0.5616], ["C", 0.3315, 0.5037, 0.5605], ["C", 0.5017, 0.8375, 0.5612], ["C", 0.4992, 0.3333, 0.5639], ["C", 0.6611, 0.6654, 0.5611], ["C", 0.8351, 0.0015, 0.56], ["C", 0.6692, 0.1704, 0.5619], ["C", 0.8341, 0.5051, 0.5615], ["C", 0.9987, 0.8344, 0.5616], ["C", 0.9985, 0.3373, 0.562], ["Si", 0.1657, 0.667, 0.5217], ["Si", 0.3336, 1.0, 0.5221], ["Si", 0.1668, 0.1673, 0.5219], ["Si", 0.3332, 0.5007, 0.5216], ["Si", 0.5003, 0.8343, 0.5219], ["Si", 0.5001, 0.3331, 0.5229], ["Si", 0.6653, 0.6658, 0.5218], ["Si", 0.8337, 0.0003, 0.5212], ["Si", 0.6672, 0.1676, 0.5224], ["Si", 0.8335, 0.5007, 0.5223], ["Si", 0.9997, 0.833, 0.5218], ["Si", 0.9994, 0.3343, 0.5223], ["C", 0.1667, 0.5, 0.5088], ["C", 0.3333, 0.8333, 0.5088], ["C", 0.1667, 1.0, 0.5088], ["C", 0.3333, 0.3333, 0.5088], ["C", 0.5, 0.6667, 0.5088], ["C", 0.5, 0.1667, 0.5088], ["C", 0.6667, 0.5, 0.5088], ["C", 0.8333, 0.8333, 0.5088], ["C", 0.6667, 1.0, 0.5088], ["C", 0.8333, 0.3333, 0.5088], ["C", 0.0, 0.6667, 0.5088], ["C", 0.0, 0.1667, 0.5088], ["Si", 0.1667, 0.5, 0.4691], ["Si", 0.3333, 0.8333, 0.4691], ["Si", 0.1667, 1.0, 0.4691], ["Si", 0.3333, 0.3333, 0.4691], ["Si", 0.5, 0.6667, 0.4691], ["Si", 0.5, 0.1667, 0.4691], ["Si", 0.6667, 0.5, 0.4691], ["Si", 0.8333, 0.8333, 0.4691], ["Si", 0.6667, 1.0, 0.4691], ["Si", 0.8333, 0.3333, 0.4691], ["Si", 0.0, 0.6667, 0.4691], ["Si", 0.0, 0.1667, 0.4691], ["C", 0.1667, 0.6667, 0.4559], ["C", 0.3333, 0.0, 0.4559], ["C", 0.1667, 0.1667, 0.4559], ["C", 0.3333, 0.5, 0.4559], ["C", 0.5, 0.8333, 0.4559], ["C", 0.5, 0.3333, 0.4559], ["C", 0.6667, 0.6667, 0.4559], ["C", 0.8333, 0.0, 0.4559], ["C", 0.6667, 0.1667, 0.4559], ["C", 0.8333, 0.5, 0.4559], ["C", 0.0, 0.8333, 0.4559], ["C", 0.0, 0.3333, 0.4559], ["Si", 0.1667, 0.6667, 0.4163], ["Si", 0.3333, 0.0, 0.4163], ["Si", 0.1667, 0.1667, 0.4163], ["Si", 0.3333, 0.5, 0.4163], ["Si", 0.5, 0.8333, 0.4163], ["Si", 0.5, 0.3333, 0.4163], ["Si", 0.6667, 0.6667, 0.4163], ["Si", 0.8333, 0.0, 0.4163], ["Si", 0.6667, 0.1667, 0.4163], ["Si", 0.8333, 0.5, 0.4163], ["Si", 0.0, 0.8333, 0.4163], ["Si", 0.0, 0.3333, 0.4163], ["C", 1.0, 0.5, 0.4032], ["C", 0.1667, 0.8333, 0.4032], ["C", 0.0, 0.0, 0.4032], ["C", 0.1667, 0.3333, 0.4032], ["C", 0.3333, 0.6667, 0.4032], ["C", 0.3333, 0.1667, 0.4032], ["C", 0.5, 0.5, 0.4032], ["C", 0.6667, 0.8333, 0.4032], ["C", 0.5, 1.0, 0.4032], ["C", 0.6667, 0.3333, 0.4032], ["C", 0.8333, 0.6667, 0.4032], ["C", 0.8333, 0.1667, 0.4032], ["Si", 1.0, 0.5, 0.3635], ["Si", 0.1667, 0.8333, 0.3635], ["Si", 0.0, 0.0, 0.3635], ["Si", 0.1667, 0.3333, 0.3635], ["Si", 0.3333, 0.6667, 0.3635], ["Si", 0.3333, 0.1667, 0.3635], ["Si", 0.5, 0.5, 0.3635], ["Si", 0.6667, 0.8333, 0.3635], ["Si", 0.5, 1.0, 0.3635], ["Si", 0.6667, 0.3333, 0.3635], ["Si", 0.8333, 0.6667, 0.3635], ["Si", 0.8333, 0.1667, 0.3635], ["C", 0.1667, 0.6667, 0.3503], ["C", 0.3333, 0.0, 0.3503], ["C", 0.1667, 0.1667, 0.3503], ["C", 0.3333, 0.5, 0.3503], ["C", 0.5, 0.8333, 0.3503], ["C", 0.5, 0.3333, 0.3503], ["C", 0.6667, 0.6667, 0.3503], ["C", 0.8333, 0.0, 0.3503], ["C", 0.6667, 0.1667, 0.3503], ["C", 0.8333, 0.5, 0.3503], ["C", 0.0, 0.8333, 0.3503], ["C", 0.0, 0.3333, 0.3503], ["H", 0.1667, 0.6667, 0.3278], ["H", 0.3333, 0.0, 0.3278], ["H", 0.1667, 0.1667, 0.3278], ["H", 0.3333, 0.5, 0.3278], ["H", 0.5, 0.8333, 0.3278], ["H", 0.5, 0.3333, 0.3278], ["H", 0.6667, 0.6667, 0.3278], ["H", 0.8333, 0.0, 0.3278], ["H", 0.6667, 0.1667, 0.3278], ["H", 0.8333, 0.5, 0.3278], ["H", 0.0, 0.8333, 0.3278], ["H", 0.0, 0.3333, 0.3278], ["Si", 0.9993, 0.4983, 0.9994], ["Si", 0.1688, 0.8368, 0.9979], ["Si", 0.0004, 0.0022, 0.9986], ["Si", 0.1642, 0.3351, 0.999], ["Si", 0.3323, 0.6653, 0.0007], ["Si", 0.3403, 0.1678, 0.998], ["Si", 0.4997, 0.5017, 0.0014], ["Si", 0.667, 0.834, 0.0012], ["Si", 0.5008, 0.9987, 0.0014], ["Si", 0.6701, 0.336, 0.0001], ["Si", 0.8302, 0.6695, 0.9975], ["Si", 0.8345, 0.1689, 0.9999], ["C", 0.1661, 0.6683, 0.012], ["C", 0.3337, 0.0007, 0.013], ["C", 0.1711, 0.1688, 0.011], ["C", 0.3309, 0.4988, 0.0137], ["C", 0.4993, 0.8324, 0.0139], ["C", 0.5018, 0.3345, 0.0128], ["C", 0.6672, 0.6681, 0.014], ["C", 0.8339, 0.0015, 0.0128], ["C", 0.6679, 0.1678, 0.0136], ["C", 0.8345, 0.5039, 0.012], ["C", 0.0003, 0.8344, 0.0115], ["C", 0.9995, 0.3334, 0.0139], ["Si", 0.1664, 0.6671, 0.0522], ["Si", 0.3327, 0.0001, 0.0525], ["Si", 0.1679, 0.1671, 0.0517], ["Si", 0.3324, 0.4994, 0.0529], ["Si", 0.4998, 0.833, 0.0532], ["Si", 0.5, 0.3331, 0.0526], ["Si", 0.6673, 0.667, 0.0529], ["Si", 0.8337, 0.0004, 0.0525], ["Si", 0.6673, 0.1672, 0.0529], ["Si", 0.8335, 0.501, 0.0521], ["Si", 0.0, 0.8334, 0.0517], ["Si", 0.9999, 0.3334, 0.0528], ["C", 0.1667, 0.5, 0.0659], ["C", 0.3333, 0.8333, 0.0659], ["C", 0.1667, 1.0, 0.0659], ["C", 0.3333, 0.3333, 0.0659], ["C", 0.5, 0.6667, 0.0659], ["C", 0.5, 0.1667, 0.0659], ["C", 0.6667, 0.5, 0.0659], ["C", 0.8333, 0.8333, 0.0659], ["C", 0.6667, 1.0, 0.0659], ["C", 0.8333, 0.3333, 0.0659], ["C", 0.0, 0.6667, 0.0659], ["C", 0.0, 0.1667, 0.0659], ["Si", 0.1667, 0.5, 0.1056], ["Si", 0.3333, 0.8333, 0.1056], ["Si", 0.1667, 1.0, 0.1056], ["Si", 0.3333, 0.3333, 0.1056], ["Si", 0.5, 0.6667, 0.1056], ["Si", 0.5, 0.1667, 0.1056], ["Si", 0.6667, 0.5, 0.1056], ["Si", 0.8333, 0.8333, 0.1056], ["Si", 0.6667, 1.0, 0.1056], ["Si", 0.8333, 0.3333, 0.1056], ["Si", 0.0, 0.6667, 0.1056], ["Si", 0.0, 0.1667, 0.1056], ["C", 0.1667, 0.6667, 0.1188], ["C", 0.3333, 0.0, 0.1188], ["C", 0.1667, 0.1667, 0.1188], ["C", 0.3333, 0.5, 0.1188], ["C", 0.5, 0.8333, 0.1188], ["C", 0.5, 0.3333, 0.1188], ["C", 0.6667, 0.6667, 0.1188], ["C", 0.8333, 0.0, 0.1188], ["C", 0.6667, 0.1667, 0.1188], ["C", 0.8333, 0.5, 0.1188], ["C", 0.0, 0.8333, 0.1188], ["C", 0.0, 0.3333, 0.1188], ["Si", 0.1667, 0.6667, 0.1584], ["Si", 0.3333, 0.0, 0.1584], ["Si", 0.1667, 0.1667, 0.1584], ["Si", 0.3333, 0.5, 0.1584], ["Si", 0.5, 0.8333, 0.1584], ["Si", 0.5, 0.3333, 0.1584], ["Si", 0.6667, 0.6667, 0.1584], ["Si", 0.8333, 0.0, 0.1584], ["Si", 0.6667, 0.1667, 0.1584], ["Si", 0.8333, 0.5, 0.1584], ["Si", 0.0, 0.8333, 0.1584], ["Si", 0.0, 0.3333, 0.1584], ["C", 1.0, 0.5, 0.1715], ["C", 0.1667, 0.8333, 0.1715], ["C", 0.0, 0.0, 0.1715], ["C", 0.1667, 0.3333, 0.1715], ["C", 0.3333, 0.6667, 0.1715], ["C", 0.3333, 0.1667, 0.1715], ["C", 0.5, 0.5, 0.1715], ["C", 0.6667, 0.8333, 0.1715], ["C", 0.5, 1.0, 0.1715], ["C", 0.6667, 0.3333, 0.1715], ["C", 0.8333, 0.6667, 0.1715], ["C", 0.8333, 0.1667, 0.1715], ["Si", 1.0, 0.5, 0.2112], ["Si", 0.1667, 0.8333, 0.2112], ["Si", 0.0, 0.0, 0.2112], ["Si", 0.1667, 0.3333, 0.2112], ["Si", 0.3333, 0.6667, 0.2112], ["Si", 0.3333, 0.1667, 0.2112], ["Si", 0.5, 0.5, 0.2112], ["Si", 0.6667, 0.8333, 0.2112], ["Si", 0.5, 1.0, 0.2112], ["Si", 0.6667, 0.3333, 0.2112], ["Si", 0.8333, 0.6667, 0.2112], ["Si", 0.8333, 0.1667, 0.2112], ["C", 0.1667, 0.6667, 0.2244], ["C", 0.3333, 0.0, 0.2244], ["C", 0.1667, 0.1667, 0.2244], ["C", 0.3333, 0.5, 0.2244], ["C", 0.5, 0.8333, 0.2244], ["C", 0.5, 0.3333, 0.2244], ["C", 0.6667, 0.6667, 0.2244], ["C", 0.8333, 0.0, 0.2244], ["C", 0.6667, 0.1667, 0.2244], ["C", 0.8333, 0.5, 0.2244], ["C", 0.0, 0.8333, 0.2244], ["C", 0.0, 0.3333, 0.2244], ["H", 0.1667, 0.6667, 0.2469], ["H", 0.3333, 0.0, 0.2469], ["H", 0.1667, 0.1667, 0.2469], ["H", 0.3333, 0.5, 0.2469], ["H", 0.5, 0.8333, 0.2469], ["H", 0.5, 0.3333, 0.2469], ["H", 0.6667, 0.6667, 0.2469], ["H", 0.8333, 0.0, 0.2469], ["H", 0.6667, 0.1667, 0.2469], ["H", 0.8333, 0.5, 0.2469], ["H", 0.0, 0.8333, 0.2469], ["H", 0.0, 0.3333, 0.2469], ["O", 0.825, 0.8538, 0.9173], ["Ge", 0.9804, 0.0061, 0.9287], ["O", 0.2758, 0.2937, 0.6526], ["Ge", 0.7248, 0.3973, 0.8127], ["Ge", 0.5529, 0.8285, 0.8503], ["Al", 0.2393, 0.3292, 0.8404], ["Al", 0.465, 0.7854, 0.7171], ["O", 0.3004, 0.7294, 0.7767], ["O", 0.6675, 0.9683, 0.6526], ["O", 0.1028, 0.624, 0.6647], ["Ge", 0.5017, 0.6722, 0.953], ["O", 0.3356, 0.0307, 0.7021], ["O", 0.2508, 0.4792, 0.9086], ["O", 0.1185, 0.6105, 0.8236], ["O", 0.4799, 0.3288, 0.6932], ["Ge", 0.7636, 0.9352, 0.683], ["Al", 0.2286, 0.693, 0.6359], ["Ge", 0.0009, 0.4589, 0.8451], ["O", 0.883, 0.929, 0.7077], ["O", 0.4659, 0.7946, 0.9195], ["O", 0.0974, 0.3749, 0.856], ["O", 0.551, 0.6213, 0.9195], ["O", 0.4127, 0.4737, 0.8337], ["Ge", 0.1986, 0.2414, 0.7739], ["O", 0.5529, 0.1551, 0.6617], ["O", 0.3572, 0.8477, 0.6546], ["O", 0.5908, 0.1402, 0.9184], ["O", 0.8422, 0.1781, 0.9653], ["O", 0.7216, 0.9714, 0.7508], ["O", 0.8111, 0.8426, 0.6535], ["Ge", 0.8215, 0.9953, 0.6279], ["O", 0.0005, 0.998, 0.609], ["O", 0.0677, 0.8523, 0.7202], ["Al", 0.1339, 0.3103, 0.8919], ["Ge", 0.9196, 0.2415, 0.6763], ["O", 0.0741, 0.508, 0.7657], ["O", 0.3438, 0.6639, 0.9663], ["O", 0.2591, 0.4041, 0.7566], ["O", 0.3221, 0.9684, 0.8048], ["O", 0.5268, 0.0556, 0.7701], ["O", 0.0936, 0.6823, 0.9158], ["Ge", 0.5561, 0.5747, 0.6949], ["Ge", 0.9904, 0.3265, 0.9481], ["O", 0.162, 0.1537, 0.7036], ["Ge", 0.4983, 0.9626, 0.9045], ["O", 0.9955, 0.4813, 0.9655], ["O", 0.8241, 0.7891, 0.7558], ["O", 0.3039, 0.1391, 0.6098], ["Ge", 0.174, 0.8592, 0.9271], ["Ge", 0.5064, 0.1765, 0.6959], ["Al", 0.9551, 0.7259, 0.7438], ["O", 0.5801, 0.5699, 0.6588], ["O", 0.1189, 0.9502, 0.6605], ["O", 0.2716, 0.6497, 0.7163], ["O", 0.1605, 0.8389, 0.6099], ["O", 0.3221, 0.6801, 0.6067], ["O", 0.9965, 0.0099, 0.9651], ["O", 0.6653, 0.7551, 0.8436], ["O", 0.7795, 0.4542, 0.7781], ["Ge", 0.9309, 0.5292, 0.9069], ["Ge", 0.6801, 0.1038, 0.7345], ["O", 0.0361, 0.7502, 0.777], ["O", 0.9504, 0.3752, 0.9147], ["Ge", 0.1545, 0.9906, 0.6259], ["O", 0.5424, 0.2602, 0.8121], ["O", 0.1718, 0.3521, 0.6079], ["O", 0.8165, 0.6793, 0.6082], ["Ge", 0.4273, 0.1388, 0.7874], ["O", 0.4793, 0.6925, 0.7473], ["Ge", 0.8823, 0.4252, 0.7526], ["Ge", 0.1125, 0.6557, 0.7894], ["Ge", 0.3192, 0.4424, 0.6309], ["Ge", 0.3047, 0.3042, 0.6887], ["O", 0.8448, 0.249, 0.7501], ["O", 0.224, 0.2468, 0.872], ["O", 0.8542, 0.3179, 0.6549], ["O", 0.4984, 0.5154, 0.9674], ["O", 0.6372, 0.2388, 0.722], ["O", 0.7808, 0.5459, 0.9125], ["Ge", 0.6273, 0.6639, 0.756], ["Ge", 0.4304, 0.8982, 0.7925], ["O", 0.6667, 0.3248, 0.9655], ["O", 0.8165, 0.6747, 0.9639], ["O", 0.5063, 0.0038, 0.9671], ["O", 0.1823, 0.849, 0.9638], ["O", 0.5884, 0.9755, 0.8721], ["O", 0.9343, 0.0992, 0.659], ["Ge", 0.5283, 0.1635, 0.9512], ["O", 0.8321, 0.5659, 0.6561], ["O", 0.1679, 0.2389, 0.809], ["O", 0.7036, 0.3576, 0.6099], ["O", 0.2886, 0.561, 0.6527], ["O", 0.847, 0.3446, 0.8244], ["O", 0.1479, 0.339, 0.9648], ["O", 0.8451, 0.1475, 0.608], ["O", 0.1188, 0.979, 0.9163], ["Ge", 0.59, 0.5853, 0.8258], ["O", 0.0155, 0.1821, 0.9182], ["O", 0.3971, 0.683, 0.8653], ["O", 0.5252, 0.9642, 0.7165], ["O", 0.3362, 0.1951, 0.7658], ["O", 0.6385, 0.5705, 0.7261], ["O", 0.6548, 0.8245, 0.9666], ["O", 0.6888, 0.8491, 0.6069], ["Al", 0.2689, 0.5688, 0.7526], ["O", 0.043, 0.0979, 0.758], ["Ge", 0.4062, 0.6302, 0.8994], ["Ge", 0.1826, 0.5494, 0.6848], ["Al", 0.8531, 0.447, 0.6337], ["O", 0.79, 0.1098, 0.7001], ["O", 0.0772, 0.3661, 0.6946], ["Ge", 0.756, 0.66, 0.6432], ["O", 0.5142, 0.0171, 0.609], ["O", 0.5839, 0.5913, 0.7885], ["O", 0.4747, 0.5035, 0.6094], ["O", 0.7203, 0.5339, 0.8319], ["O", 0.3696, 0.1667, 0.9633], ["O", 0.5908, 0.7671, 0.6949], ["O", 0.365, 0.4841, 0.6995], ["Al", 0.7563, 0.6754, 0.9294], ["Ge", 0.5166, 0.9951, 0.6452], ["O", 0.9078, 0.5572, 0.7288], ["Ge", 0.1582, 0.9871, 0.697], ["Ge", 0.8828, 0.9745, 0.7435], ["O", 0.5372, 0.8689, 0.815], ["O", 0.008, 0.5262, 0.61], ["O", 0.9357, 0.5253, 0.8702], ["O", 0.3265, 0.9387, 0.9051]]}, "structure_after_r2scan": {"lattice_angstrom": [[9.228, 5.328, 0.0], [-9.228, 5.328, 0.0], [0.0, 0.0, 47.685]], "sites_fractional": [["Si", 0.0016, 0.5047, 0.5762], ["Si", 0.1652, 0.8315, 0.574], ["Si", 0.9989, 0.9997, 0.5728], ["Si", 0.1658, 0.3361, 0.574], ["Si", 0.3317, 0.6684, 0.5738], ["Si", 0.3299, 0.1618, 0.5751], ["Si", 0.4932, 0.4982, 0.5749], ["Si", 0.6674, 0.8331, 0.5732], ["Si", 0.503, 0.0011, 0.5752], ["Si", 0.6744, 0.3366, 0.577], ["Si", 0.8273, 0.6656, 0.5743], ["Si", 0.8337, 0.1631, 0.5747], ["C", 0.1651, 0.6673, 0.5612], ["C", 0.3336, 0.9984, 0.5619], ["C", 0.1663, 0.1675, 0.5616], ["C", 0.3314, 0.5008, 0.5608], ["C", 0.5007, 0.8344, 0.5615], ["C", 0.5001, 0.3314, 0.5641], ["C", 0.6611, 0.6631, 0.5612], ["C", 0.8343, 0.9993, 0.5603], ["C", 0.6685, 0.1678, 0.5623], ["C", 0.835, 0.503, 0.5619], ["C", 0.9984, 0.8325, 0.5616], ["C", 0.998, 0.3347, 0.5625], ["Si", 0.1658, 0.6666, 0.5218], ["Si", 0.3337, 0.9996, 0.522], ["Si", 0.1667, 0.1669, 0.5218], ["Si", 0.3332, 0.5003, 0.5216], ["Si", 0.5001, 0.8336, 0.5219], ["Si", 0.5002, 0.3327, 0.5229], ["Si", 0.665, 0.6653, 0.5218], ["Si", 0.8337, 0.0001, 0.5212], ["Si", 0.6672, 0.1672, 0.5224], ["Si", 0.8338, 0.5003, 0.5223], ["Si", 0.9996, 0.8327, 0.5217], ["Si", 0.9992, 0.3339, 0.5223], ["C", 0.1667, 0.5, 0.5088], ["C", 0.3333, 0.8333, 0.5088], ["C", 0.1667, 1.0, 0.5088], ["C", 0.3333, 0.3333, 0.5088], ["C", 0.5, 0.6667, 0.5088], ["C", 0.5, 0.1667, 0.5088], ["C", 0.6667, 0.5, 0.5088], ["C", 0.8333, 0.8333, 0.5088], ["C", 0.6667, 1.0, 0.5088], ["C", 0.8333, 0.3333, 0.5088], ["C", 0.0, 0.6667, 0.5088], ["C", 0.0, 0.1667, 0.5088], ["Si", 0.1667, 0.5, 0.4691], ["Si", 0.3333, 0.8333, 0.4691], ["Si", 0.1667, 1.0, 0.4691], ["Si", 0.3333, 0.3333, 0.4691], ["Si", 0.5, 0.6667, 0.4691], ["Si", 0.5, 0.1667, 0.4691], ["Si", 0.6667, 0.5, 0.4691], ["Si", 0.8333, 0.8333, 0.4691], ["Si", 0.6667, 1.0, 0.4691], ["Si", 0.8333, 0.3333, 0.4691], ["Si", 0.0, 0.6667, 0.4691], ["Si", 0.0, 0.1667, 0.4691], ["C", 0.1667, 0.6667, 0.4559], ["C", 0.3333, 0.0, 0.4559], ["C", 0.1667, 0.1667, 0.4559], ["C", 0.3333, 0.5, 0.4559], ["C", 0.5, 0.8333, 0.4559], ["C", 0.5, 0.3333, 0.4559], ["C", 0.6667, 0.6667, 0.4559], ["C", 0.8333, 0.0, 0.4559], ["C", 0.6667, 0.1667, 0.4559], ["C", 0.8333, 0.5, 0.4559], ["C", 0.0, 0.8333, 0.4559], ["C", 0.0, 0.3333, 0.4559], ["Si", 0.1667, 0.6667, 0.4163], ["Si", 0.3333, 0.0, 0.4163], ["Si", 0.1667, 0.1667, 0.4163], ["Si", 0.3333, 0.5, 0.4163], ["Si", 0.5, 0.8333, 0.4163], ["Si", 0.5, 0.3333, 0.4163], ["Si", 0.6667, 0.6667, 0.4163], ["Si", 0.8333, 0.0, 0.4163], ["Si", 0.6667, 0.1667, 0.4163], ["Si", 0.8333, 0.5, 0.4163], ["Si", 0.0, 0.8333, 0.4163], ["Si", 0.0, 0.3333, 0.4163], ["C", 1.0, 0.5, 0.4032], ["C", 0.1667, 0.8333, 0.4032], ["C", 0.0, 0.0, 0.4032], ["C", 0.1667, 0.3333, 0.4032], ["C", 0.3333, 0.6667, 0.4032], ["C", 0.3333, 0.1667, 0.4032], ["C", 0.5, 0.5, 0.4032], ["C", 0.6667, 0.8333, 0.4032], ["C", 0.5, 1.0, 0.4032], ["C", 0.6667, 0.3333, 0.4032], ["C", 0.8333, 0.6667, 0.4032], ["C", 0.8333, 0.1667, 0.4032], ["Si", 1.0, 0.5, 0.3635], ["Si", 0.1667, 0.8333, 0.3635], ["Si", 0.0, 0.0, 0.3635], ["Si", 0.1667, 0.3333, 0.3635], ["Si", 0.3333, 0.6667, 0.3635], ["Si", 0.3333, 0.1667, 0.3635], ["Si", 0.5, 0.5, 0.3635], ["Si", 0.6667, 0.8333, 0.3635], ["Si", 0.5, 1.0, 0.3635], ["Si", 0.6667, 0.3333, 0.3635], ["Si", 0.8333, 0.6667, 0.3635], ["Si", 0.8333, 0.1667, 0.3635], ["C", 0.1667, 0.6667, 0.3503], ["C", 0.3333, 0.0, 0.3503], ["C", 0.1667, 0.1667, 0.3503], ["C", 0.3333, 0.5, 0.3503], ["C", 0.5, 0.8333, 0.3503], ["C", 0.5, 0.3333, 0.3503], ["C", 0.6667, 0.6667, 0.3503], ["C", 0.8333, 0.0, 0.3503], ["C", 0.6667, 0.1667, 0.3503], ["C", 0.8333, 0.5, 0.3503], ["C", 0.0, 0.8333, 0.3503], ["C", 0.0, 0.3333, 0.3503], ["H", 0.1667, 0.6667, 0.3278], ["H", 0.3333, 0.0, 0.3278], ["H", 0.1667, 0.1667, 0.3278], ["H", 0.3333, 0.5, 0.3278], ["H", 0.5, 0.8333, 0.3278], ["H", 0.5, 0.3333, 0.3278], ["H", 0.6667, 0.6667, 0.3278], ["H", 0.8333, 0.0, 0.3278], ["H", 0.6667, 0.1667, 0.3278], ["H", 0.8333, 0.5, 0.3278], ["H", 0.0, 0.8333, 0.3278], ["H", 0.0, 0.3333, 0.3278], ["Si", 0.9988, 0.4988, 0.0006], ["Si", 0.1686, 0.8344, 0.9987], ["Si", 0.0001, 0.9998, 0.9984], ["Si", 0.1639, 0.3335, 0.9993], ["Si", 0.3324, 0.664, 0.001], ["Si", 0.3402, 0.1659, 0.998], ["Si", 0.4993, 0.5004, 0.0017], ["Si", 0.6668, 0.8325, 0.0014], ["Si", 0.5001, 0.9962, 0.0019], ["Si", 0.6691, 0.3337, 0.0003], ["Si", 0.8295, 0.6667, 0.998], ["Si", 0.8336, 0.1668, 0.0004], ["C", 0.1664, 0.6671, 0.0124], ["C", 0.3334, 0.999, 0.0132], ["C", 0.1703, 0.167, 0.0107], ["C", 0.3302, 0.4969, 0.0139], ["C", 0.4994, 0.831, 0.0141], ["C", 0.5013, 0.3333, 0.0127], ["C", 0.6671, 0.6668, 0.0141], ["C", 0.8343, 0.0001, 0.0127], ["C", 0.6671, 0.1659, 0.0137], ["C", 0.8333, 0.5018, 0.0124], ["C", 0.9999, 0.8327, 0.0115], ["C", 0.9992, 0.3325, 0.0141], ["Si", 0.1666, 0.6669, 0.0525], ["Si", 0.3327, 0.9999, 0.0526], ["Si", 0.1679, 0.1668, 0.0517], ["Si", 0.3321, 0.499, 0.053], ["Si", 0.4997, 0.8328, 0.0533], ["Si", 0.4999, 0.333, 0.0526], ["Si", 0.6673, 0.6668, 0.053], ["Si", 0.8336, 0.9999, 0.0526], ["Si", 0.6671, 0.1668, 0.053], ["Si", 0.833, 0.5005, 0.0524], ["Si", 0.9998, 0.833, 0.0518], ["Si", 0.9999, 0.3331, 0.053], ["C", 0.1667, 0.5, 0.0659], ["C", 0.3333, 0.8333, 0.0659], ["C", 0.1667, 1.0, 0.0659], ["C", 0.3333, 0.3333, 0.0659], ["C", 0.5, 0.6667, 0.0659], ["C", 0.5, 0.1667, 0.0659], ["C", 0.6667, 0.5, 0.0659], ["C", 0.8333, 0.8333, 0.0659], ["C", 0.6667, 1.0, 0.0659], ["C", 0.8333, 0.3333, 0.0659], ["C", 0.0, 0.6667, 0.0659], ["C", 0.0, 0.1667, 0.0659], ["Si", 0.1667, 0.5, 0.1056], ["Si", 0.3333, 0.8333, 0.1056], ["Si", 0.1667, 1.0, 0.1056], ["Si", 0.3333, 0.3333, 0.1056], ["Si", 0.5, 0.6667, 0.1056], ["Si", 0.5, 0.1667, 0.1056], ["Si", 0.6667, 0.5, 0.1056], ["Si", 0.8333, 0.8333, 0.1056], ["Si", 0.6667, 1.0, 0.1056], ["Si", 0.8333, 0.3333, 0.1056], ["Si", 0.0, 0.6667, 0.1056], ["Si", 0.0, 0.1667, 0.1056], ["C", 0.1667, 0.6667, 0.1188], ["C", 0.3333, 0.0, 0.1188], ["C", 0.1667, 0.1667, 0.1188], ["C", 0.3333, 0.5, 0.1188], ["C", 0.5, 0.8333, 0.1188], ["C", 0.5, 0.3333, 0.1188], ["C", 0.6667, 0.6667, 0.1188], ["C", 0.8333, 0.0, 0.1188], ["C", 0.6667, 0.1667, 0.1188], ["C", 0.8333, 0.5, 0.1188], ["C", 0.0, 0.8333, 0.1188], ["C", 0.0, 0.3333, 0.1188], ["Si", 0.1667, 0.6667, 0.1584], ["Si", 0.3333, 0.0, 0.1584], ["Si", 0.1667, 0.1667, 0.1584], ["Si", 0.3333, 0.5, 0.1584], ["Si", 0.5, 0.8333, 0.1584], ["Si", 0.5, 0.3333, 0.1584], ["Si", 0.6667, 0.6667, 0.1584], ["Si", 0.8333, 0.0, 0.1584], ["Si", 0.6667, 0.1667, 0.1584], ["Si", 0.8333, 0.5, 0.1584], ["Si", 0.0, 0.8333, 0.1584], ["Si", 0.0, 0.3333, 0.1584], ["C", 1.0, 0.5, 0.1715], ["C", 0.1667, 0.8333, 0.1715], ["C", 0.0, 0.0, 0.1715], ["C", 0.1667, 0.3333, 0.1715], ["C", 0.3333, 0.6667, 0.1715], ["C", 0.3333, 0.1667, 0.1715], ["C", 0.5, 0.5, 0.1715], ["C", 0.6667, 0.8333, 0.1715], ["C", 0.5, 1.0, 0.1715], ["C", 0.6667, 0.3333, 0.1715], ["C", 0.8333, 0.6667, 0.1715], ["C", 0.8333, 0.1667, 0.1715], ["Si", 1.0, 0.5, 0.2112], ["Si", 0.1667, 0.8333, 0.2112], ["Si", 0.0, 0.0, 0.2112], ["Si", 0.1667, 0.3333, 0.2112], ["Si", 0.3333, 0.6667, 0.2112], ["Si", 0.3333, 0.1667, 0.2112], ["Si", 0.5, 0.5, 0.2112], ["Si", 0.6667, 0.8333, 0.2112], ["Si", 0.5, 1.0, 0.2112], ["Si", 0.6667, 0.3333, 0.2112], ["Si", 0.8333, 0.6667, 0.2112], ["Si", 0.8333, 0.1667, 0.2112], ["C", 0.1667, 0.6667, 0.2244], ["C", 0.3333, 0.0, 0.2244], ["C", 0.1667, 0.1667, 0.2244], ["C", 0.3333, 0.5, 0.2244], ["C", 0.5, 0.8333, 0.2244], ["C", 0.5, 0.3333, 0.2244], ["C", 0.6667, 0.6667, 0.2244], ["C", 0.8333, 0.0, 0.2244], ["C", 0.6667, 0.1667, 0.2244], ["C", 0.8333, 0.5, 0.2244], ["C", 0.0, 0.8333, 0.2244], ["C", 0.0, 0.3333, 0.2244], ["H", 0.1667, 0.6667, 0.2469], ["H", 0.3333, 0.0, 0.2469], ["H", 0.1667, 0.1667, 0.2469], ["H", 0.3333, 0.5, 0.2469], ["H", 0.5, 0.8333, 0.2469], ["H", 0.5, 0.3333, 0.2469], ["H", 0.6667, 0.6667, 0.2469], ["H", 0.8333, 0.0, 0.2469], ["H", 0.6667, 0.1667, 0.2469], ["H", 0.8333, 0.5, 0.2469], ["H", 0.0, 0.8333, 0.2469], ["H", 0.0, 0.3333, 0.2469], ["O", 0.8186, 0.8401, 0.9179], ["Ge", 0.9785, 0.99, 0.9283], ["O", 0.2749, 0.2831, 0.6525], ["Ge", 0.7304, 0.3768, 0.8155], ["Ge", 0.5568, 0.8091, 0.8512], ["Al", 0.2458, 0.3149, 0.8396], ["Al", 0.4668, 0.7624, 0.7177], ["O", 0.3006, 0.7033, 0.778], ["O", 0.6618, 0.9527, 0.6529], ["O", 0.1008, 0.608, 0.6657], ["Ge", 0.5032, 0.6721, 0.9531], ["O", 0.3332, 0.0148, 0.7041], ["O", 0.2522, 0.4597, 0.9085], ["O", 0.1101, 0.5786, 0.8224], ["O", 0.4788, 0.3124, 0.693], ["Ge", 0.7617, 0.9203, 0.6825], ["Al", 0.2168, 0.6763, 0.6352], ["Ge", 0.0038, 0.4357, 0.8468], ["O", 0.8852, 0.9203, 0.7072], ["O", 0.4659, 0.7779, 0.9197], ["O", 0.1028, 0.3522, 0.856], ["O", 0.5535, 0.6084, 0.9199], ["O", 0.4114, 0.4629, 0.8293], ["Ge", 0.1996, 0.2176, 0.7741], ["O", 0.5493, 0.1354, 0.6626], ["O", 0.3478, 0.832, 0.6542], ["O", 0.5914, 0.1285, 0.9187], ["O", 0.8424, 0.1776, 0.9658], ["O", 0.7227, 0.9522, 0.7515], ["O", 0.8104, 0.8318, 0.6534], ["Ge", 0.8196, 0.9881, 0.6275], ["O", 0.9986, 0.9939, 0.6094], ["O", 0.0594, 0.8262, 0.717], ["Al", 0.15, 0.2879, 0.8922], ["Ge", 0.9146, 0.2288, 0.6769], ["O", 0.0781, 0.4872, 0.7643], ["O", 0.3446, 0.6623, 0.9666], ["O", 0.2616, 0.3817, 0.7572], ["O", 0.3283, 0.9492, 0.8062], ["O", 0.5262, 0.0291, 0.7703], ["O", 0.1036, 0.6652, 0.9182], ["Ge", 0.5578, 0.5524, 0.6948], ["Ge", 0.9887, 0.3321, 0.9503], ["O", 0.1628, 0.1382, 0.7041], ["Ge", 0.5001, 0.9497, 0.9054], ["O", 0.9938, 0.4849, 0.9665], ["O", 0.8286, 0.7721, 0.7546], ["O", 0.3029, 0.136, 0.6098], ["Ge", 0.1759, 0.8439, 0.9281], ["Ge", 0.5033, 0.1588, 0.6964], ["Al", 0.9591, 0.7093, 0.7428], ["O", 0.5828, 0.5543, 0.6589], ["O", 0.1241, 0.9463, 0.6598], ["O", 0.2739, 0.6295, 0.7169], ["O", 0.1589, 0.8343, 0.6097], ["O", 0.3196, 0.6685, 0.6072], ["O", 0.9976, 0.0053, 0.9646], ["O", 0.6692, 0.7355, 0.8439], ["O", 0.8218, 0.4544, 0.7838], ["Ge", 0.9384, 0.5213, 0.9077], ["Ge", 0.6745, 0.0811, 0.7352], ["O", 0.0541, 0.7412, 0.7746], ["O", 0.9453, 0.3624, 0.9163], ["Ge", 0.1539, 0.9862, 0.6251], ["O", 0.5503, 0.2448, 0.8095], ["O", 0.17, 0.3444, 0.6083], ["O", 0.8174, 0.6742, 0.6082], ["Ge", 0.4287, 0.1145, 0.7871], ["O", 0.4811, 0.6704, 0.7485], ["Ge", 0.8842, 0.4052, 0.7536], ["Ge", 0.1081, 0.6304, 0.7887], ["Ge", 0.319, 0.4323, 0.6306], ["Ge", 0.3027, 0.2881, 0.6884], ["O", 0.8347, 0.2261, 0.7523], ["O", 0.2515, 0.2429, 0.8711], ["O", 0.8519, 0.3125, 0.6568], ["O", 0.497, 0.5146, 0.9677], ["O", 0.6284, 0.2154, 0.7235], ["O", 0.7898, 0.5411, 0.9121], ["Ge", 0.6322, 0.6452, 0.7559], ["Ge", 0.43, 0.8728, 0.7932], ["O", 0.6661, 0.3202, 0.9655], ["O", 0.8151, 0.6663, 0.9643], ["O", 0.5059, 0.999, 0.9674], ["O", 0.1826, 0.8431, 0.9646], ["O", 0.5895, 0.9554, 0.873], ["O", 0.9282, 0.0875, 0.6593], ["Ge", 0.5289, 0.1579, 0.9514], ["O", 0.8376, 0.5614, 0.6561], ["O", 0.1697, 0.2145, 0.8092], ["O", 0.7073, 0.3532, 0.6102], ["O", 0.2903, 0.5486, 0.6533], ["O", 0.8365, 0.3123, 0.8305], ["O", 0.1453, 0.3376, 0.9648], ["O", 0.8417, 0.1421, 0.6087], ["O", 0.1097, 0.9511, 0.9159], ["Ge", 0.5937, 0.5675, 0.8257], ["O", 0.0204, 0.1597, 0.9149], ["O", 0.4014, 0.6611, 0.8655], ["O", 0.5219, 0.9398, 0.7173], ["O", 0.3346, 0.1686, 0.7659], ["O", 0.6375, 0.5476, 0.7264], ["O", 0.6551, 0.8237, 0.9667], ["O", 0.6873, 0.8427, 0.607], ["Al", 0.2707, 0.546, 0.7527], ["O", 0.0426, 0.0722, 0.759], ["Ge", 0.4088, 0.6108, 0.9], ["Ge", 0.1836, 0.5338, 0.6847], ["Al", 0.8546, 0.439, 0.6341], ["O", 0.7863, 0.0956, 0.7008], ["O", 0.0753, 0.3506, 0.6951], ["Ge", 0.7575, 0.6509, 0.6427], ["O", 0.5122, 0.0102, 0.6092], ["O", 0.6123, 0.5745, 0.7883], ["O", 0.4757, 0.4971, 0.6097], ["O", 0.7129, 0.5054, 0.8349], ["O", 0.3709, 0.1628, 0.9632], ["O", 0.5951, 0.7479, 0.6959], ["O", 0.3671, 0.4672, 0.7002], ["Al", 0.756, 0.6631, 0.9298], ["Ge", 0.5091, 0.9766, 0.6448], ["O", 0.8978, 0.5331, 0.7302], ["Ge", 0.1576, 0.9713, 0.6964], ["Ge", 0.8834, 0.957, 0.7431], ["O", 0.5382, 0.847, 0.8159], ["O", 0.0131, 0.5242, 0.611], ["O", 0.9596, 0.5244, 0.871], ["O", 0.3278, 0.924, 0.9057]]}, "definitions": "The barrier for holes is the channel's valence edge less the insulator's, and that for electrons is the insulator's conduction edge less the channel's. By our own rule, the glass's valence edge passes over one filled level for every 20 anions, which in oxides usually puts it 0.2 to 0.7 eV under the highest, and with nitrogen can put it further. Its conduction edge passes over up to as many empty levels that are spread over fewer than ten atoms.", "run_times": ["r²SCAN and HSE06 on the channel's crystal (8 atoms): 8 s on 16 vCPUs (Intel Xeon).", "melt, quench and vibrations of the glass with PET-MAD, 6 runs (116 atoms): 2,200 to 2,791 s each on 4 vCPUs (AMD EPYC).", "r²SCAN relaxation of the glass in the DFT code, 6 runs (116 atoms): 243 to 450 s each on 16 vCPUs (Intel Xeon).", "levels of the glass in the DFT code, once with HSE06 and twice with dielectric-dependent PBE0, 6 runs (116 atoms): 543 to 1,738 s each on 16 vCPUs (Intel Xeon).", "melt and quench of the insulator on the channel with PET-MAD, 10 runs (296 atoms): 843 to 3,537 s each on 16 vCPUs (AMD EPYC, Intel Xeon).", "r²SCAN relaxation of the stack in the DFT code, 10 runs (392 atoms): 202 to 500 s each on 16 vCPUs (Intel Xeon)."]}